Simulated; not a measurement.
{"formula": "Cs2LaCuCl6", "space_group": "Fm-3m", "property": "refractive index and optical absorption", "method": {"name": "r²SCAN+rVV10 by independent particles, moved to HSE06's gap, without excitons, local fields, phonons or spin–orbit coupling", "program": "dft", "known_error": "In our tests on 54 crystals with direct gaps over 1.2 eV, it missed the refractive index measured below the gap by 3% on average, while Abbe numbers were about a quarter too high, and absorption near the edge was often only half the measured."}, "notes": ["r²SCAN+rVV10 misplaces the f levels of La, so the transitions from or to them are unreliable.", "The onsets rest on HSE06's gap, which is too narrow in such halides, and leave out excitons, which lower a real edge and so take back part of that error. In our tests on five, that gap lay from 1.5 eV under the measured edge of absorption to 0.3 above it.", "The remaining notes are on the crystal's structure and ground state.", "r²SCAN binds monovalent Cu in halides too weakly against divalent Cu and the metal, by 0.3 to 0.5 eV for each Cu atom in our tests against measurement. So it makes the real CuCl, CuBr and CuI unstable, and halides with less Cu too stable.", "r²SCAN+rVV10 puts Cu's and Ag's filled d levels too high, so such a compound's gap is typically 1 to 2 eV too narrow, and can close."], "caution": "Some of these results are doubtful; see the notes after them.", "structure": {"cell": {"a": 10.554}, "sites": [["Cs", "8c", 0.25, 0.25, 0.25], ["La", "4a", 0, 0, 0], ["Cu", "4b", 0.5, 0.5, 0.5], ["Cl", "24e", 0.2618, 0, 0]], "relaxed_in": "r²SCAN+rVV10", "starting_structure": "a calculated one from the Alexandria database"}, "values": {"refractive_index_at_long_wavelengths": 1.76, "electronic_permittivity": 3.11, "refractive_index_at_589_nm": 1.79, "abbe_number": 35, "onset_of_direct_absorption_at_1_per_μm_eV": 4.47, "onset_above_band_gap_eV": 0.31, "onset_of_direct_absorption_at_10_per_μm_eV": 4.57, "direct_absorption_at_589_nm_per_μm": 0, "efficiency_of_an_ideal_solar_cell_0.5_μm_thick_by_direct_absorption_percent": 0.0}, "ground_state": {"method": "r²SCAN+rVV10", "program": "dft", "energy_above_hull_meV_per_atom": 52, "magnetic_order": "none"}, "notes_on_the_results": {"notes": ["Every transition is moved up by 1.83 eV, which makes the least direct gap 4.34 eV, as in HSE06. The band gap in HSE06 is 4.16 eV, and without phonons nothing is absorbed between the two.", "The transition across r²SCAN+rVV10's least direct gap, at L, is forbidden or nearly so: its Kane energy 2|p|²/m is under 0.01 eV. The first transition at that point whose mean Kane energy is 1 eV or more lies 2.72 eV higher.", "Up to 11 eV, the mean ε₂, smoothed by 0.1 eV, has peaks of 1.1 at 4.7 eV, 0.62 at 5.1 eV, 1.9 at 5.5 eV and 4.5 at 8.2 eV.", "Spin–orbit coupling, which is left out, narrows the band gap by 0.08 eV, and may move the onsets by as much."]}, "run_times": {"this_property": ["HSE06 single point with band energies (10 atoms, 3×3×3 k-mesh, bands at 3 k-points): 8 s on 16 vCPUs (Intel Xeon).", "r²SCAN+rVV10 single point with independent-particle optics (10 atoms, 4×4×4 k-mesh, 110 bands, k·p interpolation between the k-points): 22 s on 4 vCPUs (Intel Xeon).", "r²SCAN+rVV10 single point with independent-particle optics (10 atoms, 4×4×4 k-mesh, 1 k-point for the optics, 35 empty bands): 30 s on 4 vCPUs (Intel Xeon).", "Together these used 5.6 vCPU-minutes."]}}